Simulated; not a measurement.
{"property": "capture of carriers at a defect's level", "host": "4H-SiC", "formula": "SiC", "space_group": "P6_3mc", "defect": "As on a site of Si next to a vacancy of Si", "symbol": "As_Si–v_Si", "level": "(-1/-2)", "lies_on": "the quasi-cubic site of Si and the quasi-cubic site of Si", "series": ["Capture at the levels of As_Si–v_Si in 4H-SiC", "Capture at the (-1/-2) level of As_Si in 4H-SiC, alone and with a neighbouring defect", "Capture at the (-1/-2) level of v_Si in 4H-SiC, alone and with a neighbouring defect"], "method": "Every value is calculated by DFT, and not measured, in our plane-wave PAW DFT code. Each is under its method's name: the screened hybrid HSE06; DD-r²SCAN, which is r²SCAN with a share of 1/ε∞ = 0.151 of unscreened exact exchange; the middle-range hybrid HISS; or plain r²SCAN, whose gap is too narrow. The cell has 160 sites, on r²SCAN's lattice, with a shifted 2×2×2 k-mesh and smooth cutoffs centred on 390 eV (HSE06, DD-r²SCAN, HISS and r²SCAN). Each charge's start came from a search of many sites, shapes and spins in r²SCAN and HSE06, on an earlier build. HSE06 relaxed those starts. To find two states that a downhill path joins, one charge's structure is then given the other charge and relaxed. Each method relaxed both states at those spins, and followed each along the line through the minima, with closed shells kept unpolarised. Lower electronic states were searched for at both minima's structures, and not at the other points. The points take a looser SCF tolerance than the default, which moved a test's energy by under 0.2 meV. Where the carrier leaves its orbital on the defect, the difference of the two curves is extended as a straight line. Levels have Kumagai and Oba's correction (Phys. Rev. B 89, 195205), and count from that method's own band edges. The ions beyond the cell are added, as a second vibration that a point charge displaces, to the relaxation energies, Huang–Rhys factors, light, barriers and cross-sections. Cross-sections follow Alkauskas, Yan and Van de Walle (Phys. Rev. B 90, 075202), on each method's anharmonic curves. All take HSE06's electron–phonon coupling with the bands within 26 meV of the edge, uncorrected for the cell's charge, and a point charge's Sommerfeld factor at HSE06's harmonic mean mass. That analysis is by our own code. There is no spin–orbit coupling, dispersion term, vibrational entropy or narrowing of the gap by vibrations.", "lab_check": {"result": "This kind missed most of the marks that were set before it was compared with measurements. Only its levels passed. The figures are HSE06's, mostly for Si, Ge and GaN, and no gate oxide or silicon nitride was checked.", "levels": "Passed in HSE06 and DD-r²SCAN, and missed in the other two. 55 of 57 were found, and missed by 0.13 eV on average (10% of the gap), and by up to 0.67. DD-r²SCAN's missed by 0.13, HISS's by 0.18 and r²SCAN's by 0.28. Differences within a host missed by 0.14 eV, which is 90% of their mean size, though those over 0.2 eV had the right sign in 93% of pairs. The only three in oxides (Ga₂O₃ and ZnO) were all about 0.4 eV too shallow (34 to 71% of their depth). HSE06's gaps of GaN and AlN are 8% too narrow, and the other hybrids' 5 to 16% too wide. Oxides' gaps may be further off.", "relaxation_energies": "Missed. 20 were too large by 0.17 eV on average (53% of the measured mean), as an offset and not a factor, and the other hybrids' were larger still. In GaN about 0.07 eV of that comes from how the measured ones are defined. Changes within a host were good to 28%, and those over 0.1 eV had the right sign in 96% of pairs. Ten phonon energies were 37% too low, largely as they leave out the ions beyond the cell.", "light": "Missed. All 16 energies were too low, by 0.45 eV on average (17%; DD-r²SCAN's missed by 12% and HISS's by 11%) and by up to 1.3 in ZnO, though changes over 0.2 eV within a host all had the right sign. Ten widths in GaN were within 11% on average, but their order was unreliable.", "cross_sections": "Missed badly. 30 of 44 got a value. The 16 that release under three times their relaxation energy were off by a median factor of 10, and by up to 10⁵. The other 14 were off by a median factor of about 6,000, and by up to 10¹⁰ or more, nearly all too low, as were all 7 at attractive centres.", "barriers": "Missed. The cross-sections' own had a value for only 11, which missed by 0.02 eV on average, or as much as their size. Of the 16 classical barriers on the curves, 8 were under 0.1 eV, and the rest were 0.12 to 2.3 eV. So a high barrier or a small cross-section here doesn't show that the real capture is slow."}, "known_error": "A random sample, of 69 levels of 25 defects, was repeated in HSE06 in a cell about twice as large, at one k-point. In gaps over 2 eV the levels moved by 0.3% of the gap on average, the relaxation energies by 1.5% of their mean and the barriers by 5% of theirs. In narrower gaps those were 1.3%, 7% and 27%, the last mostly in a few cases. Cross-sections typically moved under twofold, but at worst by over 10⁵ (in Ge). By the later, fuller set of those repeats, about one in nine distances between the minima, and one in seven Huang–Rhys factors, moved by 10% or more. Searching 26 crossings in all coordinates changed their barriers by about 20% of their mean, and lowered 5 by over 0.1 eV. In a small cell, VASP's HSE06 repeated 172 sums of the two relaxation energies to 0.3% of their mean in the wider gaps, and to 0.5% in the narrower. In one more it ended in another electronic state, and was 55% higher. A barrier that rests on an extended curve is rough. Searching 61 defects again, with three times the random moves, found a lower state at 7 of their 183 stable charges (4%).", "definitions": "Q is the mass-weighted distance along the straight line from the higher charge's minimum (x = 0) to the lower's (x = 1). A charge's relaxation energy is its energy at the other's structure above its own minimum. Its phonon energy is from the cell's curvature along Q about that minimum, and its Huang–Rhys factor counts the phonons in its relaxation. A barrier on the curves is the least classical energy at which the two states meet, with the carrier at its band's edge. Tunnelling or a crossing off the line can make a real activation energy far lower, and a repulsive centre's field adds to it. Marcus's is (released − λ)²/4λ, for the mean relaxation energy λ, where the two are within twofold. A capture is inverted if it releases more than the final charge's relaxation energy. Light's energies are vertical ones, between the level and that band's edge. They're given where they lie in the gap and both charges keep the carrier on the defect, and don't show that it glows. A width is at half height, for a Gaussian. It takes one vibration along the line for all those in the cell, and so is narrower than they would give wherever soft and stiff ones both take part. A cross-section is for direct capture by many phonons alone, into one final structure, and is the coefficient over √(3kT/m), with the density-of-states mass. It leaves out capture through excited or hydrogen-like states, other vibrations, Auger capture and light, so a real one can be far larger. The carrier is taken to be in its band, though many oxides trap holes by themselves. A host's atom between the sites, with an empty site beside it, has sometimes just swung aside by about 1 Å, with its bonds whole. A small v is a vacancy.", "notes_with_values_in_HSE06_unless_they_name_another_method": ["Some of these results are doubtful; see the notes after them."], "band_gap_eV": {"HSE06": 3.14, "DD-r²SCAN": 3.5, "HISS": 3.68, "r²SCAN": 2.61}, "level_above_valence_band_eV": {"HSE06": 2.3, "DD-r²SCAN": 2.49, "HISS": 2.68, "r²SCAN": 1.95}, "distance_between_the_minima_u½Å": {"HSE06": 0.73, "DD-r²SCAN": 0.75, "HISS": 0.79, "r²SCAN": 0.66}, "longest_move_of_an_atom_Å": {"HSE06": 0.07, "DD-r²SCAN": 0.07, "HISS": 0.08, "r²SCAN": 0.06}, "part_of_each_relaxation_energy_from_ions_beyond_the_cell_eV": 0.09, "states": [{"charge": -1, "net_spin_μB": 2, "structure_in_HSE06": "One As lies on a 4-fold site of Si, with 4 C at 1.82 to 1.95 Å. A 4-fold site of Si is empty, 3.03 Å from the As.", "relaxation_energy_eV": {"HSE06": 0.34, "DD-r²SCAN": 0.37, "HISS": 0.44, "r²SCAN": 0.29}, "phonon_energy_meV": {"HSE06": 64, "DD-r²SCAN": 65, "HISS": 68, "r²SCAN": 63}, "Huang_Rhys_factor": {"HSE06": 4.7, "DD-r²SCAN": 5.0, "HISS": 5.9, "r²SCAN": 4.0}}, {"charge": -2, "net_spin_μB": 1, "structure_in_HSE06": "One As lies on a 4-fold site of Si, with 4 C at 1.82 to 1.96 Å. A 4-fold site of Si is empty, 3.01 Å from the As.", "relaxation_energy_eV": {"HSE06": 0.34, "DD-r²SCAN": 0.38, "HISS": 0.45, "r²SCAN": 0.28}, "phonon_energy_meV": {"HSE06": 67, "DD-r²SCAN": 68, "HISS": 71, "r²SCAN": 65}, "Huang_Rhys_factor": {"HSE06": 4.5, "DD-r²SCAN": 5.0, "HISS": 5.8, "r²SCAN": 3.6}}], "electron_capture": {"reaction": "As_Si–v_Si(-1) + e⁻ → As_Si–v_Si(-2)", "centre": "repulsive", "energy_released_eV": {"HSE06": 0.84, "DD-r²SCAN": 1.01, "HISS": 1.0, "r²SCAN": 0.65}, "barrier_rests_on_an_extended_curve_in": "HSE06, DD-r²SCAN, HISS and r²SCAN", "Marcus's_barrier_eV": {"HSE06": 0.18, "DD-r²SCAN": 0.28, "HISS": 0.18, "r²SCAN": 0.12}, "emitted_light_eV": {"HSE06": 0.49, "DD-r²SCAN": 0.64, "HISS": 0.56, "r²SCAN": 0.38}, "its_width_at_0_K_eV": {"HSE06": 0.36, "DD-r²SCAN": 0.39, "HISS": 0.44}, "absorbed_light_that_frees_the_carrier_eV": {"HSE06": 1.17, "DD-r²SCAN": 1.38, "HISS": 1.44, "r²SCAN": 0.95}, "direct_multiphonon_cross_section_at_300_K_cm²": {"HSE06": 1.5e-20, "DD-r²SCAN": 4.8e-21, "HISS": 2e-20, "r²SCAN": 3.1e-20}, "its_range_among_the_hybrids_in_decades": 0.6, "in_HSE06": {"coupling_eV_per_u½Å": 0.0042, "coupling_taken_at": "As_Si–v_Si(-2)", "Sommerfeld_factor_at_300_K": 0.014, "coefficient_at_300_K_cm³_per_s": 2.9e-13, "cross_section_cm²": {"150 K": 3.5e-21, "450 K": 3.5e-20}, "its_activation_energy_near_300_K_eV": 0.05}}, "hole_capture": {"reaction": "As_Si–v_Si(-2) + h⁺ → As_Si–v_Si(-1)", "centre": "attractive", "energy_released_eV": {"HSE06": 2.3, "DD-r²SCAN": 2.49, "HISS": 2.68, "r²SCAN": 1.95}, "barrier_rests_on_an_extended_curve_in": "HSE06, DD-r²SCAN, HISS and r²SCAN", "barrier_on_the_curves_eV": {"HSE06": "over 2.5", "DD-r²SCAN": "over 2.5", "HISS": "over 2.5", "r²SCAN": "over 2.5"}, "Marcus's_barrier_eV": {"HSE06": "over 2.5", "DD-r²SCAN": "over 2.5", "HISS": "over 2.5", "r²SCAN": 2.45}, "emitted_light_eV": {"HSE06": 1.97, "DD-r²SCAN": 2.12, "HISS": 2.24, "r²SCAN": 1.66}, "its_width_at_0_K_eV": {"HSE06": 0.37, "DD-r²SCAN": 0.38, "HISS": 0.43, "r²SCAN": 0.36}, "absorbed_light_that_frees_the_carrier_eV": {"HSE06": 2.65, "DD-r²SCAN": 2.87, "HISS": 3.12, "r²SCAN": 2.23}, "doubts_on_the_cross_section": "In HSE06 the capture releases over three times its relaxation energy, where one vibration gives far too little, and other routes usually take over. An attractive centre often captures much faster through its hydrogen-like states.", "direct_multiphonon_cross_section_at_300_K_cm²": {"HSE06": "under 1e-24", "DD-r²SCAN": "under 1e-24", "HISS": "under 1e-24", "r²SCAN": 6.1e-24}, "in_HSE06": {"coupling_eV_per_u½Å": 0.021, "coupling_taken_at": "As_Si–v_Si(-1)", "Sommerfeld_factor_at_300_K": 27.0}}, "agreement_between_methods": {"the_level_lies": {"in the gap's upper half": "HSE06, DD-r²SCAN, HISS and r²SCAN"}, "the_lower_barrier_on_the_curves_is": {"the electron's": "HSE06, DD-r²SCAN, HISS and r²SCAN"}, "the_electron's_capture_is": {"inverted": "HSE06, DD-r²SCAN, HISS and r²SCAN"}, "the_hole's_capture_is": {"inverted": "HSE06, DD-r²SCAN, HISS and r²SCAN"}, "range_of_λ_among_the_hybrids_as_percent_of_its_mean": 27}, "atoms_in_HSE06": {"orbital_that_takes_the_carrier": "By Löwdin's projections at x = 0.5 and one k-point, which can make like atoms differ, it has 48% on C6 (mostly p) and 17% on C5 (mostly p), and 5% on the half of the atoms that is furthest from the defect.", "bonds_and_near_distances_that_change_most_Å_from_-1_to_-2": ["Si4–C6 1.844 → 1.780", "Si3–C6 1.831 → 1.779", "C6–Si2 1.828 → 1.779", "C6–C5 3.332 → 3.372", "C5–C7 3.338 → 3.375", "C1–C5 3.343 → 3.375", "Si4–C8 1.880 → 1.909", "Si1–C5 1.810 → 1.783", "Si2–C9 1.878 → 1.903"], "shortest_distances_between_a_vacancy's_neighbours_Å": ["C–C 3.33 → 3.37 (3.08 in the perfect crystal)", "C–C 3.34 → 3.37 (3.08 in the perfect crystal)", "C–C 3.35 → 3.36 (3.08 in the perfect crystal)", "C–C 3.34 → 3.37 (3.08 in the perfect crystal)", "C–C 3.38 → 3.39 (3.08 in the perfect crystal)", "C–C 3.40 → 3.38 (3.08 in the perfect crystal)"], "columns": "atom | place at x = 0, in Å from the defect's middle | move to x = 1, in Å | moments at x = 0 and 1, in μB | Bader charges likewise", "nearest_atoms": ["As1 | 0.77 1.30 -0.01 | -0.01 -0.01 0.00 | 0.01 0.00 | 1.52 1.52", "C1 | 0.91 -0.37 -0.70 | 0.02 0.00 0.00 | 0.04 0.01 | -2.20 -2.21", "C2 | -0.79 2.26 -0.63 | -0.01 -0.01 0.00 | 0.00 0.00 | -2.40 -2.39", "C3 | 0.77 1.35 1.93 | 0.00 0.00 0.00 | 0.00 0.00 | -2.40 -2.41", "C4 | 2.34 2.29 -0.62 | -0.01 0.00 0.00 | 0.00 0.00 | -2.43 -2.44", "C5 | -0.79 -1.31 2.02 | 0.02 0.00 0.04 | 0.16 0.03 | -2.66 -2.76", "C6 | -2.48 -0.33 -0.68 | 0.01 -0.01 -0.01 | 0.53 0.04 | -2.30 -2.76", "C7 | -0.78 -3.27 -0.68 | 0.00 0.00 -0.01 | 0.55 0.56 | -2.29 -2.27", "Si1 | 0.73 -2.17 2.50 | 0.00 0.00 0.02 | 0.02 0.00 | 2.86 2.87", "Si2 | -2.32 1.35 0.03 | -0.02 -0.06 -0.03 | 0.05 0.01 | 2.88 2.87", "Si3 | -3.85 -1.31 0.02 | 0.03 0.04 -0.04 | 0.05 0.00 | 2.88 2.88", "Si4 | -2.30 -0.42 -2.51 | -0.02 0.01 0.05 | 0.06 0.00 | 2.86 2.87", "C8 | -0.77 -1.30 -3.14 | -0.01 0.01 -0.01 | 0.03 0.01 | -2.85 -2.86", "C9 | -2.31 1.36 1.90 | 0.00 -0.01 -0.01 | 0.00 0.00 | -2.87 -2.87"]}, "curves_in_HSE06": {"columns": "x | Q in u½Å | the cell's energy in eV above its own minimum, of As_Si–v_Si(-1) | of As_Si–v_Si(-2). Brackets mark a point that the curve leaves out, as one charge's electrons are changing their state there or before it, and a dash one that wasn't obtained.", "points": ["-3.30 | -2.39 | 2.585 | –", "-2.39 | -1.73 | 1.389 | –", "-1.54 | -1.12 | 0.593 | –", "-0.74 | -0.54 | 0.139 | (0.527)", "0.00 | 0.00 | 0.000 | 0.252", "0.25 | 0.18 | 0.016 | 0.148", "0.50 | 0.36 | 0.064 | 0.067", "0.75 | 0.54 | 0.142 | 0.017", "1.00 | 0.73 | 0.249 | 0.000", "1.71 | 1.24 | (0.639) | 0.150", "2.42 | 1.75 | – | 0.613", "3.12 | 2.26 | – | 1.412", "3.84 | 2.78 | – | 2.613"]}, "host_crystal": {"primitive_cell_Å": ["3.0779 0.0000 0.0000", "-1.5390 2.6655 0.0000", "0.0000 0.0000 10.0772"], "supercell_matrix": [[0, 4, 0], [2, -1, -1], [-5, -2, 0]], "nearest_image_Å": 12.3, "means_over_directions_in_r²SCAN": {"optical_permittivity": 6.64, "static_permittivity": 10.0, "mean_longitudinal_optical_phonon_meV": 121}, "masses_of_one_band_and_valley_in_HSE06": {"electron": {"density_of_states": 0.35, "harmonic_mean": 0.34}, "hole": {"density_of_states": 1.6, "harmonic_mean": 0.68}}}, "notes_on_the_results": {"notes_with_values_in_HSE06_unless_they_name_another_method": ["In the search for starts As_Si–v_Si(-1) had another spin within 0.1 eV, so its spin is undecided."]}, "run_times": ["HSE06 relaxation and search for lower electronic states in our DFT code, 3 runs (159 atoms): 27 to 29 s each on one H100.", "HSE06 in our DFT code: both charges' relaxations, the points of both curves, and the searches for lower electronic states (159 atoms): 222 s on one H100.", "HSE06 relaxation of the perfect supercell, and band edges in the primitive cell, in our DFT code (160 atoms): 12 s on one H200.", "HSE06 electron–phonon couplings with the band edges in our DFT code (159 atoms): 177 s on one H100.", "DD-r²SCAN in our DFT code: both charges' relaxations, the points of both curves, and the searches for lower electronic states (159 atoms): 212 s on one H100.", "DD-r²SCAN relaxation of the perfect supercell, and band edges in the primitive cell, in our DFT code (160 atoms): 15 s on one H100.", "HISS in our DFT code: both charges' relaxations, the points of both curves, and the searches for lower electronic states (159 atoms): 222 s on one H100.", "HISS relaxation of the perfect supercell, and band edges in the primitive cell, in our DFT code (160 atoms): 33 s on one H200.", "r²SCAN in our DFT code: both charges' relaxations, the points of both curves, and the searches for lower electronic states (159 atoms): 1,084 s on 32 vCPUs (Intel Xeon 6975P-C).", "r²SCAN relaxation of the perfect supercell, and band edges in the primitive cell, in our DFT code (160 atoms): 17 s on 32 vCPUs (AMD EPYC)."]}